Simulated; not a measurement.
{"formula": "SrY5In6", "space_group": "Immm", "property": "electric field gradients and quadrupole couplings", "method": {"name": "r²SCAN", "program": "dft", "known_error": "In our tests on 74 crystals, 83 quadrupole couplings of various elements lay typically 10% from the measured ones, and within 25% four times in five, though small ones can be far off."}, "notes": ["The gradients are for atoms at rest. Vzz is the tensor's principal value of largest size. A coupling is the size of eQVzz/h, for the isotope's tabulated quadrupole moment Q (Stone, IAEA, INDC(NDS)-0833, 2021). A site's number counts its element's sites in the structure's order.", "Spin–orbit coupling is left out, which can move the gradients at and beside In. In our tests it moved some heavy elements' by next to nothing, and Bi's in Bi₂Se₃ by over half."], "caution": "Some of these results are doubtful; see the notes after them.", "values": {"sites": {"Sr": {"Vzz_1e21_V_per_m2": 1.32, "asymmetry": 0.56, "isotope": "87Sr", "quadrupole_coupling_size_MHz": 9.72, "highest_NQR_line_MHz": 1.58}, "Y1": {"Vzz_1e21_V_per_m2": 4.08, "asymmetry": 0.44}, "Y2": {"Vzz_1e21_V_per_m2": -0.8, "asymmetry": 0.95}, "Y3": {"Vzz_1e21_V_per_m2": -2.34, "asymmetry": 0.73}, "In1": {"Vzz_1e21_V_per_m2": 1.74, "asymmetry": 0.75, "Vzz_axis": "along a", "isotope": "115In", "quadrupole_coupling_size_MHz": 32.5, "highest_NQR_line_MHz": 5.16}, "In2": {"Vzz_1e21_V_per_m2": 1.72, "asymmetry": 0.25, "Vzz_axis": "along its bonds to Sr and Y", "isotope": "115In", "quadrupole_coupling_size_MHz": 32.2, "highest_NQR_line_MHz": 5.33}}}, "structure": {"cell": {"a": 5.377, "b": 7.572, "c": 16.126}, "sites": [["Sr", "2a", 0, 0, 0], ["Y", "2d", 0.5, 0, 0.5], ["Y", "4i", 0, 0, 0.3301], ["Y", "4j", 0.5, 0, 0.1592], ["In", "4h", 0, 0.2312, 0.5], ["In", "8l", 0, 0.2593, 0.1711]], "relaxed_in": "r²SCAN", "starting_structure": "a calculated one from the Alexandria database"}, "ground_state": {"method": "r²SCAN", "program": "dft", "energy_above_hull_meV_per_atom": 34, "magnetic_order": "none"}, "notes_on_the_results": {"notes": ["At In1, a coarser mesh of k-points changes the gradient by 11%.", "By Löwdin's projections, In1's p orbital along the axis of Vzz holds 0.76 electrons, and the two across it 0.78 each on average; In2's p orbital along the axis of Vzz holds 0.76 electrons, and the two across it 0.78 each on average. These counts move charge from anions to cations, so they compare only between sites with like neighbours, and to about 0.03 electron. In our tests an imbalance of under 0.2 electron followed the gradient poorly.", "At Sr, Y1, Y2 and Y3, a coarser mesh of k-points may change the gradient by up to a quarter, or by 0.04 × 10²¹ V/m² where it is small.", "Where the asymmetry is near 1, Vzz's sign and axis say little."]}, "run_times": {"this_property": ["r²SCAN single point with electric field gradients (12 atoms, 560 k-points): 15 s on 16 vCPUs (AMD EPYC).", "r²SCAN single point with electric field gradients (12 atoms, 243 k-points): 25 s on 4 vCPUs (AMD EPYC).", "r²SCAN single point (12 atoms, 243 k-points): 44 s on 4 vCPUs (AMD EPYC).", "Together these used 8.6 vCPU-minutes."]}}